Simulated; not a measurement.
{"formula": "BaFe2(PO4)2", "space_group": "P1", "property": "effective masses", "method": {"name": "r²SCAN+U without spin–orbit coupling or phonons, as the bare bands' conductivity masses, averaged over each edge's carriers at 300 K", "program": "The DFT code and BoltzTraP2 26.3.1"}, "notes": ["A carrier's mass is the harmonic mean over directions.", "The distance to the next band is the least at one k-point, among the states within 0.1 eV of the edge.", "The moments are held in their order, which a real crystal may have lost at 300 K. Another order, even of nearly the same energy, can halve or double a heavy mass.", "Values are capped at 50 mₑ. A heavier mass is only rough, and the interpolation's noise can make it far too light.", "These masses can depend strongly on the U, and with the same U two codes differed by a quarter in one of our tests. Real carriers in such a crystal may hop as small polarons, which are left out.", "The remaining notes are on the crystal's structure and ground state.", "In our tests on oxides, the gap in r²SCAN with a U missed measured ones by 0.5 eV on average, and was about as often too wide as too narrow.", "r²SCAN+U can choose the wrong magnetic order, or give one to a crystal that really has none.", "With a U, an order of the d orbitals can distort a crystal far more than it really does."], "caution": "Some of these results are doubtful; see the notes after them.", "structure": {"cell": {"a": 4.882, "b": 4.887, "c": 8.27, "alpha": 73.25, "beta": 73.7, "gamma": 60.16}, "sites": [["Ba", "1a", 0, 0, 0], ["Fe", "1a", 0.1736, 0.1595, 0.4894], ["Fe", "1a", 0.8272, 0.8335, 0.5102], ["P", "1a", 0.4178, 0.4208, 0.7272], ["P", "1a", 0.5768, 0.5699, 0.2721], ["O", "1a", 0.1421, 0.4267, 0.6648], ["O", "1a", 0.2464, 0.8391, 0.335], ["O", "1a", 0.3631, 0.3589, 0.9209], ["O", "1a", 0.4231, 0.7505, 0.6581], ["O", "1a", 0.5653, 0.2433, 0.3321], ["O", "1a", 0.6503, 0.6386, 0.0785], ["O", "1a", 0.7421, 0.147, 0.6606], ["O", "1a", 0.8448, 0.5562, 0.3472]], "relaxed_in": "r²SCAN+U (U = 2.5 eV on Fe)", "starting_structure": "a calculated one from the Materials Project"}, "values": {"electron_mass_mₑ": 14, "electron_masses_by_direction_mₑ": {"along a": 4.9, "at 11° from the normal to the ab plane": "over 50", "normal to the ac plane": "over 50"}, "electron_density_of_states_mass_mₑ": 12, "effective_density_of_conduction_states_at_300_K_per_cm3": 1.1e+21, "distance_to_the_next_conduction_band_of_its_spin_eV": 0.07, "hole_mass_mₑ": 15, "hole_masses_by_direction_mₑ": {"along a": 5.1, "at 9° from the normal to the ac plane": "over 50", "at 2° from the normal to the ab plane": "over 50"}, "hole_density_of_states_mass_mₑ": 14, "effective_density_of_valence_states_at_300_K_per_cm3": 1.3e+21, "distance_to_the_next_valence_band_of_its_spin_eV": 0.22}, "ground_state": {"method": "r²SCAN+U", "program": "dft", "energy_above_hull_meV_per_atom": 0, "magnetic_order": "antiferromagnetic"}, "notes_on_the_results": {"notes": ["Electrons: 4.90 mₑ along a, 120 at 11° from the normal to the ab plane and 1400 normal to the ac plane, with a harmonic mean of 14.1. Their density-of-states mass, with all bands and valleys, is 12.2 mₑ. At the edge's own wavevector, the next band of its spin lies 0.13 eV higher. Among the states within 0.1 eV of the edge, that vertical distance falls to about 0.07 eV.", "Holes: 5.13 mₑ along a, 390 at 9° from the normal to the ac plane and 820 at 2° from the normal to the ab plane, with a harmonic mean of 15.1. Their density-of-states mass, with all bands and valleys, is 13.7 mₑ. At the edge's own wavevector, the next band of its spin lies 0.32 eV lower. Among the states within 0.1 eV of the edge, that vertical distance falls to about 0.22 eV.", "The magnetic cell is twice as large as the crystal's primitive cell. That folds the bands, so the next band can be the same one, brought from another wavevector.", "The remaining notes are on the crystal's structure and ground state.", "The crystal's relaxation began in space group R-3 with 13 atoms in the primitive cell, and didn't keep that symmetry."], "on_the_method": {"known_error": "We have no test on magnets or on bands as narrow as its electrons' and holes', whose masses depend strongly on the functional and the U, and whose real carriers often hop as small polarons."}}, "run_times": {"this_property": ["r²SCAN+U single point with band energies, 4 runs (26 atoms, 128 k-points, spin-polarised): from 83 s (bands at 104 k-points) to 5.5 min (bands at 320 k-points) on 16 vCPUs, summing to 12 min.", "BoltzTraP2, band interpolation and Boltzmann transport (26 atoms, 12 bands, 163 irreducible k-points): 5 s on 4 vCPUs (AMD EPYC).", "Together these used 3.1 vCPU-hours."]}}